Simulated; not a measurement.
{"formula": "CsSrZnCl5", "space_group": "C2/c", "property": "electric field gradients and quadrupole couplings", "method": {"name": "r²SCAN+rVV10", "program": "dft", "known_error": "In our tests on 74 crystals, 83 quadrupole couplings of various elements lay typically 10% from the measured ones, and within 25% four times in five, though small ones can be far off."}, "notes": ["The gradients are for atoms at rest. Vzz is the tensor's principal value of largest size. A coupling is the size of eQVzz/h, for the isotope's tabulated quadrupole moment Q (Stone, IAEA, INDC(NDS)-0833, 2021). A site's number counts its element's sites in the structure's order.", "The remaining notes are on the crystal's structure and ground state.", "The gap of a halide in r²SCAN+rVV10 is typically 25 to 35% too narrow, by our tests."], "structure": {"cell": {"a": 9.249, "b": 12.587, "c": 9.915, "beta": 113.96}, "sites": [["Cs", "4e", 0, 0.3541, 0.25], ["Sr", "4a", 0, 0, 0], ["Zn", "4e", 0, 0.6888, 0.25], ["Cl", "4e", 0, 0.0942, 0.25], ["Cl", "8f", 0.1105, 0.2109, 0.6267], ["Cl", "8f", 0.1783, 0.4156, 0.9301]], "relaxed_in": "r²SCAN+rVV10", "starting_structure": "a calculated one from the Alexandria database"}, "values": {"sites": {"Cs": {"Vzz_1e21_V_per_m2": 7.45, "asymmetry": 0.77, "isotope": "133Cs", "quadrupole_coupling_size_MHz": 0.618, "highest_NQR_line_MHz": 0.124}, "Sr": {"Vzz_1e21_V_per_m2": -7.62, "asymmetry": 0.44, "isotope": "87Sr", "quadrupole_coupling_size_MHz": 56.2, "highest_NQR_line_MHz": 9.22}, "Zn": {"Vzz_1e21_V_per_m2": -1.15, "asymmetry": 0.7, "isotope": "67Zn", "quadrupole_coupling_size_MHz": 3.39, "highest_NQR_line_MHz": 0.942}, "Cl1": {"Vzz_1e21_V_per_m2": 1.15, "asymmetry": 0.8, "Vzz_axis": "along c", "isotope": "35Cl", "quadrupole_coupling_size_MHz": 2.27, "highest_NQR_line_MHz": 1.25}, "Cl2": {"Vzz_1e21_V_per_m2": 10.6, "asymmetry": 0.2, "Vzz_axis": "towards a neighbouring Zn", "isotope": "35Cl", "quadrupole_coupling_size_MHz": 20.9, "highest_NQR_line_MHz": 10.5}, "Cl3": {"Vzz_1e21_V_per_m2": 10.8, "asymmetry": 0.14, "Vzz_axis": "towards a neighbouring Zn", "isotope": "35Cl", "quadrupole_coupling_size_MHz": 21.2, "highest_NQR_line_MHz": 10.7}}}, "ground_state": {"method": "r²SCAN+rVV10", "program": "dft", "energy_above_hull_meV_per_atom": 69, "magnetic_order": "none"}, "notes_on_the_results": {"notes": ["By Löwdin's projections, Cl1's p orbital along the axis of Vzz holds 1.81 electrons, and the two across it 1.84 each on average; Cl2's p orbital along the axis of Vzz holds 1.78 electrons, and the two across it 1.90 each on average; Cl3's p orbital along the axis of Vzz holds 1.79 electrons, and the two across it 1.90 each on average. These counts move charge from anions to cations, so they compare only between sites with like neighbours, and to about 0.03 electron. In our tests an imbalance of under 0.2 electron followed the gradient poorly."]}, "run_times": {"this_property": ["r²SCAN+rVV10 single point with electric field gradients (16 atoms, 84 k-points): 16 s on 16 vCPUs (Intel Xeon).", "r²SCAN+rVV10 single point (16 atoms, 84 k-points): 29 s on 16 vCPUs (Intel Xeon).", "Together these used 12 vCPU-minutes."]}}